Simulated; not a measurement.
{"formula": "AgMgCrF6", "space_group": "P-31c", "property": "electric field gradients and quadrupole couplings", "method": {"name": "r²SCAN+U (U = 1 eV on Cr)", "program": "dft", "known_error": "In our tests on 74 crystals, none a known magnet or with a U, 83 quadrupole couplings lay typically 10% from the measured ones, but small ones can be far off, and in four salts with nearly degenerate d orbitals Fe's Mössbauer splittings were mostly 1.6 to 3 times too large."}, "notes": ["The gradients are for atoms at rest. Vzz is the tensor's principal value of largest size. A coupling is the size of eQVzz/h, for the isotope's tabulated quadrupole moment Q (Stone, IAEA, INDC(NDS)-0833, 2021).", "The gradients are those of the magnetic state, whose order, uneven filling of the orbitals or slight distortion can give a site a gradient or an asymmetry that the structure's symmetry forbids. Where it makes a site's atoms differ, the largest is given. An NQR line leaves out the hyperfine field of that order, which would split it.", "The remaining notes are on the crystal's structure and ground state.", "In our tests on five chlorides and bromides, the gap in r²SCAN with a U was up to 1.5 eV too narrow. We have tested no fluoride, whose gap may be several eV too narrow.", "r²SCAN+U can choose the wrong magnetic order, or give one to a crystal that really has none."], "caution": "The crystal's structure or ground state is in some doubt; see the notes after the results.", "structure": {"cell": {"a": 5.214, "c": 10.305}, "sites": [["Ag", "2b", 0, 0, 0], ["Mg", "2c", "1/3", "2/3", 0.25], ["Cr", "2d", "2/3", "1/3", 0.25], ["F", "12i", 0.0106, 0.3743, 0.6487]], "relaxed_in": "r²SCAN+U (U = 1 eV on Cr)", "starting_structure": "a calculated one from the Alexandria database"}, "values": {"sites": {"Ag": {"Vzz_1e21_V_per_m2": -1.91, "asymmetry": 0.0}, "Mg": {"Vzz_1e21_V_per_m2": 0.67, "asymmetry": 0.0, "Vzz_axis": "along c", "isotope": "25Mg", "quadrupole_coupling_size_MHz": 3.22, "highest_NQR_line_MHz": 0.965}, "Cr": {"Vzz_1e21_V_per_m2": 0.82, "asymmetry": 0.0, "isotope": "53Cr", "quadrupole_coupling_size_MHz": 2.99, "highest_NQR_line_MHz": 1.5}, "F": {"Vzz_1e21_V_per_m2": 7.14, "asymmetry": 0.77}}}, "ground_state": {"method": "r²SCAN+U", "program": "dft", "energy_above_hull_meV_per_atom": 32, "magnetic_order": "ferromagnetic", "kind_of_order_is_decided_in_this_method": false}, "notes_on_the_results": {"notes": ["The remaining notes are on the crystal's structure and ground state.", "The magnetic order is undecided, since the lowest states are too close to rank with confidence.", "The gap depends on the order: in r²SCAN+U and on the same k-points, another state, with opposed spins and no net moment, has a gap that is 0.12 eV wider."]}, "run_times": {"this_property": ["r²SCAN+U single point with electric field gradients (18 atoms, 196 k-points, spin-polarised): 21 s on 16 vCPUs (AMD EPYC)."]}}